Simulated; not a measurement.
{"formula": "Ca11Re4O24", "space_group": "I4_1", "property": "electric field gradients and quadrupole couplings", "method": {"name": "r²SCAN", "program": "dft", "known_error": "In our tests on 74 crystals, none a known magnet or with a U, 83 quadrupole couplings lay typically 10% from the measured ones, but small ones can be far off, and in four salts with nearly degenerate d orbitals Fe's Mössbauer splittings were mostly 1.6 to 3 times too large."}, "notes": ["The gradients are for atoms at rest. Vzz is the tensor's principal value of largest size. A coupling is the size of eQVzz/h, for the isotope's tabulated quadrupole moment Q (Stone, IAEA, INDC(NDS)-0833, 2021). A site's number counts its element's sites in the structure's order. The gradients are calculated with harder PAW data than usual, which can change the gradients at elements other than Re by about a tenth.", "Spin–orbit coupling is left out, which can move the gradients at and beside Re. In our tests it moved some heavy elements' by next to nothing, and Bi's in Bi₂Se₃ by over half.", "The gradients are those of the magnetic state, whose order, uneven filling of the orbitals or slight distortion can give a site a gradient or an asymmetry that the structure's symmetry forbids. Where it makes a site's atoms differ, the largest is given. An NQR line leaves out the hyperfine field of that order, which would split it.", "The remaining notes are on the crystal's structure and ground state.", "Without a U, r²SCAN can turn an insulating oxide or halide with moments into a metal.", "The magnetic orders were compared without spin–orbit coupling, which is strong on Re, and can change which is lowest.", "r²SCAN can give a metal moments that are too large, or that the real one lacks, and can choose the wrong order."], "caution": "Some of these results are doubtful; see the notes after them.", "values": {"sites": {"Ca1": {"Vzz_1e21_V_per_m2": 3.16, "asymmetry": 0.39, "isotope": "43Ca", "quadrupole_coupling_size_MHz": 3.12, "highest_NQR_line_MHz": 0.658}, "Ca2": {"Vzz_1e21_V_per_m2": 3.19, "asymmetry": 0.5, "isotope": "43Ca", "quadrupole_coupling_size_MHz": 3.14, "highest_NQR_line_MHz": 0.656}, "Ca3": {"Vzz_1e21_V_per_m2": 2.58, "asymmetry": 0.92, "isotope": "43Ca", "quadrupole_coupling_size_MHz": 2.55, "highest_NQR_line_MHz": 0.496}, "Ca4": {"Vzz_1e21_V_per_m2": 3.79, "asymmetry": 0.86, "isotope": "43Ca", "quadrupole_coupling_size_MHz": 3.74, "highest_NQR_line_MHz": 0.738}, "Ca5": {"Vzz_1e21_V_per_m2": -3.89, "asymmetry": 0.81, "isotope": "43Ca", "quadrupole_coupling_size_MHz": 3.84, "highest_NQR_line_MHz": 0.764}, "Ca6": {"Vzz_1e21_V_per_m2": 3.29, "asymmetry": 0.51, "isotope": "43Ca", "quadrupole_coupling_size_MHz": 3.24, "highest_NQR_line_MHz": 0.676}, "Ca7": {"Vzz_1e21_V_per_m2": 2.61, "asymmetry": 0.6, "isotope": "43Ca", "quadrupole_coupling_size_MHz": 2.58, "highest_NQR_line_MHz": 0.531}, "Re1": {"Vzz_1e21_V_per_m2": 10.8, "asymmetry": 0.56, "Vzz_axis": "at 77° to its shortest bond (to O)", "isotope": "187Re", "quadrupole_coupling_size_MHz": 507, "highest_NQR_line_MHz": 144}, "Re2": {"Vzz_1e21_V_per_m2": 16.7, "asymmetry": 0.38, "Vzz_axis": "at 75° to its shortest bond (to O)", "isotope": "187Re", "quadrupole_coupling_size_MHz": 782, "highest_NQR_line_MHz": 228}, "O1": {"Vzz_1e21_V_per_m2": 2.84, "asymmetry": 0.98, "isotope": "17O", "quadrupole_coupling_size_MHz": 1.76, "highest_NQR_line_MHz": 0.467}, "O2": {"Vzz_1e21_V_per_m2": 3.43, "asymmetry": 0.49, "isotope": "17O", "quadrupole_coupling_size_MHz": 2.12, "highest_NQR_line_MHz": 0.609}, "O3": {"Vzz_1e21_V_per_m2": 1.48, "asymmetry": 0.43, "isotope": "17O", "quadrupole_coupling_size_MHz": 0.915, "highest_NQR_line_MHz": 0.266}, "O4": {"Vzz_1e21_V_per_m2": 1.41, "asymmetry": 0.73, "isotope": "17O", "quadrupole_coupling_size_MHz": 0.875, "highest_NQR_line_MHz": 0.242}, "O5": {"Vzz_1e21_V_per_m2": 2.18, "asymmetry": 0.66, "isotope": "17O", "quadrupole_coupling_size_MHz": 1.35, "highest_NQR_line_MHz": 0.378}, "O6": {"Vzz_1e21_V_per_m2": 1.92, "asymmetry": 0.71, "isotope": "17O", "quadrupole_coupling_size_MHz": 1.19, "highest_NQR_line_MHz": 0.33}, "O7": {"Vzz_1e21_V_per_m2": -0.72, "asymmetry": 0.69, "isotope": "17O", "quadrupole_coupling_size_MHz": 0.447, "highest_NQR_line_MHz": 0.124}, "O8": {"Vzz_1e21_V_per_m2": 0.51, "asymmetry": 0.94, "isotope": "17O", "quadrupole_coupling_size_MHz": 0.314, "highest_NQR_line_MHz": 0.084}, "O9": {"Vzz_1e21_V_per_m2": 5.15, "asymmetry": 0.4, "isotope": "17O", "quadrupole_coupling_size_MHz": 3.19, "highest_NQR_line_MHz": 0.928}, "O10": {"Vzz_1e21_V_per_m2": -4.26, "asymmetry": 0.87, "isotope": "17O", "quadrupole_coupling_size_MHz": 2.64, "highest_NQR_line_MHz": 0.713}, "O11": {"Vzz_1e21_V_per_m2": 2.26, "asymmetry": 0.76, "isotope": "17O", "quadrupole_coupling_size_MHz": 1.4, "highest_NQR_line_MHz": 0.386}, "O12": {"Vzz_1e21_V_per_m2": 2.16, "asymmetry": 0.26, "isotope": "17O", "quadrupole_coupling_size_MHz": 1.34, "highest_NQR_line_MHz": 0.396}}}, "structure": {"cell": {"a": 11.023, "c": 16.282}, "sites": [["Ca", "4a", 0, 0, 0], ["Ca", "4a", 0, 0, 0.2098], ["Ca", "4a", 0, 0, 0.5107], ["Ca", "8b", 0.0182, 0.2787, 0.0849], ["Ca", "8b", 0.0186, 0.7816, 0.6743], ["Ca", "8b", 0.1986, 0.2689, 0.5161], ["Ca", "8b", 0.201, 0.7681, 0.2469], ["Re", "8b", 0.0009, 0.2486, 0.8796], ["Re", "8b", 0.0001, 0.2412, 0.3805], ["O", "8b", 0.0122, 0.1945, 0.2665], ["O", "8b", 0.0131, 0.708, 0.4949], ["O", "8b", 0.0841, 0.6707, 0.9636], ["O", "8b", 0.0869, 0.1694, 0.7955], ["O", "8b", 0.1045, 0.3824, 0.8602], ["O", "8b", 0.1042, 0.883, 0.8993], ["O", "8b", 0.1023, 0.6844, 0.8007], ["O", "8b", 0.107, 0.1821, 0.9569], ["O", "8b", 0.1047, 0.6134, 0.347], ["O", "8b", 0.1103, 0.1165, 0.4157], ["O", "8b", 0.133, 0.3444, 0.3706], ["O", "8b", 0.1459, 0.835, 0.3892]], "relaxed_in": "r²SCAN", "starting_structure": "a measured one from the Crystallography Open Database"}, "ground_state": {"method": "r²SCAN", "program": "dft", "energy_above_hull_meV_per_atom": 1, "magnetic_order": "ferromagnetic", "kind_of_order_is_decided_in_this_method": false}, "notes_on_the_results": {"notes": ["By Löwdin's projections, Re1's d orbitals hold 4.48 electrons, and dxy + dx²−y² − (dxz + dyz)/2 − dz² is −0.02, with z along the axis of Vzz; Re2's d orbitals hold 4.64 electrons, and dxy + dx²−y² − (dxz + dyz)/2 − dz² is −0.13, with z along the axis of Vzz. These counts move charge from anions to cations, so they compare only between sites with like neighbours, and to about 0.03 electron. A positive imbalance makes Vzz more positive, but uneven p orbitals, which aren't counted, often outweigh it.", "At Ca1, Ca2, Ca3, Ca4, Ca5, Ca6, Ca7, O1, O2, O3, O4, O5, O6, O7, O8, O9, O10, O11 and O12, a coarser mesh of k-points may change the gradient by up to a quarter, or by 0.04 × 10²¹ V/m² where it is small.", "Where the asymmetry is near 1, Vzz's sign and axis say little.", "The remaining notes are on the crystal's structure and ground state.", "The magnetic order is undecided, since the lowest states are too close to rank with confidence.", "The ground state's Fermi level lies about 0.3 eV above a gap of about 2.1 eV, with 4 electrons between them for every 78 atoms."]}, "run_times": {"this_property": ["r²SCAN single point with electric field gradients (78 atoms, 5×5×5 k-mesh, spin-polarised, 800 eV cutoff): 28 min on 32 vCPUs (Intel Xeon).", "r²SCAN single point with electric field gradients (78 atoms, 4×4×4 k-mesh, spin-polarised, 800 eV cutoff): 13 min on 16 vCPUs (AMD EPYC).", "r²SCAN single point (78 atoms, 128 k-points, spin-polarised): 23 min on 16 vCPUs (Intel Xeon).", "Together these used 24 vCPU-hours."]}}